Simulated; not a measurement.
{"formula": "SrGaSn", "space_group": "P3m1", "property": "electric field gradients and quadrupole couplings", "method": {"name": "r²SCAN", "program": "dft", "known_error": "In our tests on 74 crystals, 83 quadrupole couplings of various elements lay typically 10% from the measured ones, and within 25% four times in five, though small ones can be far off."}, "notes": ["The gradients are for atoms at rest. Vzz is the tensor's principal value of largest size. A coupling is the size of eQVzz/h, for the isotope's tabulated quadrupole moment Q (Stone, IAEA, INDC(NDS)-0833, 2021).", "Spin–orbit coupling is left out, which can move the gradients at and beside Sn. In our tests it moved some heavy elements' by next to nothing, and Bi's in Bi₂Se₃ by over half."], "caution": "Some of these results are doubtful; see the notes after them.", "values": {"sites": {"Sr": {"Vzz_1e21_V_per_m2": 1.83, "asymmetry": 0.0, "isotope": "87Sr", "quadrupole_coupling_size_MHz": 13.5, "highest_NQR_line_MHz": 2.25}, "Ga": {"Vzz_1e21_V_per_m2": 2.1, "asymmetry": 0.0, "Vzz_axis": "along c", "isotope": "69Ga", "quadrupole_coupling_size_MHz": 8.68, "highest_NQR_line_MHz": 4.34}, "Sn": {"Vzz_1e21_V_per_m2": -1.91, "asymmetry": 0.0}}}, "structure": {"cell": {"a": 4.508, "c": 4.915}, "sites": [["Sr", "1a", 0, 0, 0], ["Ga", "1b", "1/3", "2/3", 0.4075], ["Sn", "1c", "2/3", "1/3", 0.5438]], "relaxed_in": "r²SCAN", "starting_structure": "a calculated one from the Alexandria database"}, "ground_state": {"method": "r²SCAN", "program": "dft", "energy_above_hull_meV_per_atom": 32, "magnetic_order": "none"}, "notes_on_the_results": {"notes": ["By Löwdin's projections, Ga's p orbital along the axis of Vzz holds 0.80 electrons, and the two across it 0.74 each on average. These counts move charge from anions to cations, so they compare only between sites with like neighbours, and to about 0.03 electron. In our tests an imbalance of under 0.2 electron followed the gradient poorly.", "At Sr and Sn, a coarser mesh of k-points may change the gradient by up to a quarter, or by 0.04 × 10²¹ V/m² where it is small.", "The remaining notes are on the crystal's structure and ground state.", "The crystal lies 32 meV per atom above another structure of this formula, a measured one (COD 1539879) in space group P6_3/mmc."]}, "run_times": {"this_property": ["r²SCAN single point with electric field gradients (3 atoms, 13,122 k-points): 25 s on 16 vCPUs (AMD EPYC).", "r²SCAN single point with electric field gradients (3 atoms, 4,860 k-points): 22 s on 4 vCPUs (AMD EPYC).", "r²SCAN single point (3 atoms, 3,150 k-points): 24 s on 4 vCPUs (AMD EPYC).", "Together these used 9.7 vCPU-minutes."]}}